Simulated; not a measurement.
{"formula": "BaSe", "space_group": "Fm-3m", "property": "point defect", "of": {"defect": "interstitial H"}, "method": {"name": "HSE06 supercell at one k-point, with the atoms held where r²SCAN+rVV10 left them after a search in PBEsol, and corrected for its size", "program": "VASP 6.6.1, with our DFT code for the band gap and the permittivities, and pydefect 0.10.1 for the correction", "known_error": "Hydrogen's levels were 0.09 eV from measured ones on average in eight semiconductors."}, "notes": ["Charges from +1 to −1 were calculated, in a supercell of 54 atoms whose images lie 14.0 Å apart. There, at one mean-value k-point, away from Γ, VASP relaxed nine defect structures with PBEsol, and then, with r²SCAN+rVV10, the best at each charge that the defect held. A relaxation stops, often at its first step in the second functional, once it is predicted to gain under 4 meV more in the first or 8 meV in the second, and that gain is counted. One that runs out of steps may have up to 50 meV left. The size correction (after Kumagai and Oba) uses a static permittivity of 11.9.", "Only the nearest neighbours are listed, so longer bonds may be left out.", "The remaining notes are on the crystal's structure and ground state.", "The gap in r²SCAN+rVV10 is typically 20 to 30% too narrow, by our tests."], "caution": "Some of these results are doubtful; see the notes after them.", "values": {"host_band_gap_eV": 2.81, "stable_charges": [1, -1], "transition_levels": [{"charges": "+1/-1", "above_valence_band_eV": 1.75, "below_conduction_band_eV": 1.06}]}, "structure": {"cell": {"a": 6.609}, "sites": [["Ba", "4a", 0, 0, 0], ["Se", "4b", 0.5, 0.5, 0.5]], "relaxed_in": "r²SCAN+rVV10", "starting_structure": "a measured one from the Crystallography Open Database"}, "ground_state": {"method": "r²SCAN+rVV10", "program": "our DFT code", "energy_above_hull_meV_per_atom": 0, "magnetic_order": "none"}, "notes_on_the_results": {"notes": ["VASP then ran HSE06 on four of the defect's structures and on the perfect cell, with the atoms held. Those are the states that were stable in r²SCAN or might become so, and the hybrid hasn't tested any other charge. The valence-band top is the perfect cell's highest level, moved by r²SCAN's step from its k-point to the true top, and the gap of 2.8 eV is HSE06's by our DFT code.", "As the Fermi level rises through the gap, the defect's charge goes from +1 to −1. (+1/−1) lies 1.75 eV above the valence-band top and 1.06 eV below the conduction-band bottom. It takes more than one electron at once (negative U), and there the charge 0 lies 0.51 eV higher.", "Counting from the valence-band top, the study from r²SCAN+rVV10's energies, in the same gap, has (+1/−1) at 1.66 eV.", "At a charge of +1, it has 1 Se at 1.49 Å. At a charge of −1, it has 4 Ba at 2.65 Å and 4 Se at 3.07 Å.", "HSE06 often makes so wide a gap too narrow, by a few tenths of an eV or, in the widest, by over 2 eV, so levels may lie further from one edge or both than is given, and one just inside the true gap may be missed."]}, "run_times": {"this_property": ["Our DFT code, r²SCAN single point, 2 runs (2 atoms): 5 s (5×5×5 k-mesh) and 5 s (8×8×8 k-mesh) on 4 vCPUs (AMD EPYC).", "Our DFT code, r²SCAN single point with band energies, 4 runs (2 atoms): from 4 s (5×5×5 k-mesh, bands at 11 k-points) to 6 s (5×5×5 k-mesh, bands at 47 k-points) on 4 vCPUs (AMD EPYC), summing to 20 s.", "Our DFT code, HSE06 single point with band energies (2 atoms, 5×5×5 k-mesh, bands at 2 k-points): 10 s on 16 vCPUs (AMD EPYC).", "Our DFT code, r²SCAN DFPT Γ-point phonons, permittivity and Born charges with their ground state (2 atoms, 6×6×6 k-mesh, further k-points of its own for the field's response): 13 s on 4 vCPUs (AMD EPYC).", "pydefect, finite-size charge corrections, 15 runs: 2 to 4 s each on 4 vCPUs (AMD EPYC), summing to 43 s.", "Its runs, timed or not, include those on the perfect crystal, and the semilocal search for the defect's structures."]}}